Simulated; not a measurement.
{"formula": "C5H5BrCuN3O2", "space_group": "P2_1/c", "property": "orbital make-up of the electronic states", "method": {"name": "r²SCAN+rVV10, with Löwdin's projections of the states", "program": "our DFT code", "known_error": "In our tests on 61 crystals, our DFT code and VASP agreed within 0.05 eV on a centre and 1 point on a share nine times in ten, but another choice of orbitals often changes a share by 10 to 60% of itself, and typically moves a centre by 0.1 eV, or by 0.3 for an early metal's d and 0.7 for a metal's p."}, "notes": ["Our DFT code projects the states on free atoms' orbitals, made orthogonal by Löwdin's method, and our own script averages over energy, so counts and shares are approximate.", "A shell's centre is the mean energy of the middle 80% of its filled states, over all its element's atoms, and its marks are the means around their 10% and 90% points. Its count includes its share of the bonds, so a formally empty shell has one too.", "Energies are from the valence-band top, and states are counted down to −12 eV. A shell may have gaps between its marks, so its centre is a mean and needn't be a level. Weight in a distant band can pull a mark far out, and the centre too.", "The shares of the highest filled and the lowest empty state are means over any states that are degenerate with them. Those within 0.3 eV can differ, since a flatter band nearby can outweigh that state.", "The rest of the states lies in shells that aren't named, such as most elements' outer s, or in no orbital, as between the atoms. Most metals' empty p shells aren't projected on, so their neighbours' counts and shares take in part of that weight.", "These states are calculated without spin–orbit coupling, which would split Br 4p.", "The remaining notes are on the crystal's structure and ground state.", "r²SCAN+rVV10 puts Cu's and Ag's filled d levels too high, so such a compound's gap is typically 0.6 to 1.1 eV too narrow, and can close."], "caution": "Some of these results are doubtful; see the notes after them.", "values": {"filled_shells": {"Cu 3d": {"electrons_per_atom": 9.8, "centre_eV": -1.15, "lower_mark_eV": -3.2, "upper_mark_eV": -0.3}, "C 2p": {"electrons_per_atom": 2.4, "centre_eV": -6.57, "lower_mark_eV": -10.3, "upper_mark_eV": -2.9}, "O 2p": {"electrons_per_atom": 4.3, "centre_eV": -5.12, "lower_mark_eV": -10.0, "upper_mark_eV": -3.0}, "N 2p": {"electrons_per_atom": 3.0, "centre_eV": -7.26, "lower_mark_eV": -10.3, "upper_mark_eV": -2.7}, "H 1s": {"electrons_per_atom": 0.5, "centre_eV": -7.95, "lower_mark_eV": -10.4, "upper_mark_eV": -5.2}, "Br 4p": {"electrons_per_atom": 5.5, "centre_eV": -3.63, "lower_mark_eV": -5.1, "upper_mark_eV": -0.7}}, "shares_within_0.3_eV_of_the_valence_band_top_percent": {"Cu 3d": 71, "Br 4p": 21, "N 2p": 4, "C 2p": 1, "the rest": 3}, "shares_within_0.3_eV_of_the_conduction_band_bottom_percent": {"O 2p": 39, "N 2p": 34, "C 2p": 23, "the rest": 3}, "shares_of_the_highest_filled_state_percent": {"Cu 3d": 57, "Br 4p": 42, "the rest": 1}, "shares_of_the_lowest_empty_state_percent": {"O 2p": 35, "N 2p": 33, "C 2p": 26, "H 1s": 1, "the rest": 4}}, "structure": {"cell": {"a": 3.675, "b": 7.233, "c": 28.167, "beta": 90.68}, "sites": [["Cu", "4e", 0.2486, 0.0785, 0.474], ["C", "4e", 0.0326, 0.0366, 0.6176], ["C", "4e", 0.0659, 0.6328, 0.1916], ["C", "4e", 0.1033, 0.2232, 0.8307], ["C", "4e", 0.1352, 0.0274, 0.6651], ["C", "4e", 0.1986, 0.2391, 0.8795], ["O", "4e", 0.3585, 0.1761, 0.1628], ["O", "4e", 0.4305, 0.1651, 0.7276], ["N", "4e", 0.1315, 0.1033, 0.4047], ["N", "4e", 0.3179, 0.1805, 0.6864], ["N", "4e", 0.3585, 0.1002, 0.9025], ["H", "4e", 0.0848, 0.1595, 0.5967], ["H", "4e", 0.1482, 0.6408, 0.2286], ["H", "4e", 0.1679, 0.0968, 0.8121], ["H", "4e", 0.4206, 0.5178, 0.3852], ["H", "4e", 0.4267, 0.113, 0.9373], ["Br", "4e", 0.2674, 0.7401, 0.4875]], "relaxed_in": "r²SCAN+rVV10", "starting_structure": "a measured one from the Crystallography Open Database"}, "ground_state": {"method": "r²SCAN+rVV10", "program": "our DFT code", "energy_above_hull_meV_per_atom": 346, "magnetic_order": "none"}, "notes_on_the_results": {"notes": ["What a shell has below the lowest energy that is counted, as in the 2s bands of N, O and F, is left out, so its count can be short. That limit may run through a band here, so the marks and centres of C 2p, N 2p and H 1s may depend on it."]}, "run_times": {"this_property": ["Our DFT code, r²SCAN+rVV10 single point with density of states (68 atoms, 96 k-points, 360-point k-mesh for the density of states): 4.5 min on 16 vCPUs (AMD EPYC)."]}}